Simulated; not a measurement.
{"formula": "Ba2MgBi2", "space_group": "Cmc2_1", "property": "doping limits", "method": {"name": "r²SCAN+rVV10 supercells of the charged native defects, at one k-point, corrected for their size, and set against HSE06's band edges", "program": "VASP 6.6.1, with our DFT code for the band edges and the permittivity, and pydefect 0.10.1 for the correction", "known_error": "Where two crystals' limits differed by 0.75 eV or more, the one with the lower value had reached the higher measured carrier density in 26 of 26 p-type pairs, mostly against three oxides, and 36 of 47 n-type ones, and in wide gaps the limits can be too hopeful by 0.7 eV or more."}, "notes": ["The limits are from vacancies of Ba, Mg and Bi; interstitial Ba, Mg and Bi; the antisites Bi on Ba, Bi on Mg, Ba on Bi and Mg on Bi. Net charges are in brackets, with any spin. With its electrons paired, each is taken at its usual charges, or, if it has none, at growing charges of both signs, up to one that is too great for it, and beyond 4 only as far as its ions' full charges lead. Unpaired electrons are tried where one of those states has a level for them. A listed state needn't be the defect's stable one anywhere in the gap, and at a high charge may include carriers that the host traps beside it. The supercell has 50 atoms, and its images lie 12.9 Å apart. There, at one mean-value k-point, away from Γ, VASP relaxed 122 defect structures with PBEsol, and then, with r²SCAN+rVV10, each defect's best at each charge that it held. A relaxation stops, often at its first step in the second functional, once it is predicted to gain under 4 meV more in the first or 8 meV in the second, and that gain is counted. One that runs out of steps may have up to 50 meV left. The size correction (after Kumagai and Oba) uses a static permittivity of 16.1 to 16.4 by axis.", "A limit is the Fermi level at which the first of these native defects costs nothing, and says nothing of whether a dopant dissolves or is shallow.", "The remaining notes are on the crystal's structure and ground state.", "The ground state's two gaps alone don't show whether spin–orbit coupling has inverted the bands.", "Without spin–orbit coupling, the gap in r²SCAN+rVV10 of a compound of Pb, Bi or Po can be far wider than the real one, as it is in PbTe and Bi₂Te₃.", "With spin–orbit coupling a gap in r²SCAN+rVV10 is usually too narrow, unless the bands are inverted, so it needn't be nearer the real one than the gap without."], "caution": "Some of these results are doubtful; see the notes after them.", "structure": {"cell": {"a": 4.996, "b": 18.659, "c": 8.538}, "sites": [["Ba", "4a", 0, 0.0325, 0], ["Ba", "4a", 0, 0.205, 0.3254], ["Mg", "4a", 0, 0.4076, 0.148], ["Bi", "4a", 0, 0.1686, 0.7278], ["Bi", "4a", 0, 0.4372, 0.7929]], "relaxed_in": "r²SCAN+rVV10", "starting_structure": "a calculated one from the Open Quantum Materials Database"}, "values": {"host_band_gap_eV": 0.95, "p_type_limit_above_valence_band_eV": -0.11, "n_type_limit_below_conduction_band_eV": -0.39, "growth_for_these_limits": "the best for each doping"}, "ground_state": {"method": "r²SCAN+rVV10", "program": "our DFT code", "energy_above_hull_meV_per_atom": 0, "magnetic_order": "none"}, "notes_on_the_results": {"notes": ["Aligned by the mean electrostatic potential, HSE06's valence-band top lies 0.16 eV below r²SCAN+rVV10's, and its conduction-band bottom level with r²SCAN+rVV10's, whose gap is 0.79 eV with the supercell's settings. These values leave out spin–orbit coupling, which narrows the ground state's gap by 0.42 eV. The chemical potentials are bounded by the crystal's competing phases, calculated in our DFT code with r²SCAN+rVV10 at 0 K. Any lower form of its own formula is ignored.", "p-type limit: −0.11 eV, counted from the valence-band top into the gap, and so inside the band. Only with the Fermi level there would interstitial Mg (2+) cost nothing. By HSE06's edges that is too near the edge to tell whether p-type doping is hindered. This is in the growth that favours p-type doping most, with chemical potentials, counted from the elements at 0 K, of −1.83 eV for Ba, −0.68 eV for Mg and −0.38 eV for Bi, in equilibrium with solid BaMg₂Bi₂ from the Materials Project and solid Ba₁₁Bi₁₀ (structure by analogy). The limit depends on how stable solid Ba₁₁Bi₁₀ really is, for which only a predicted structure was used.", "In that growth, with the Fermi level at the valence-band top, the formation energies, in the order in which the donors would pin it, are 0.23 eV for interstitial Mg (2+), 1.00 eV for interstitial Bi (3+), 0.73 eV for interstitial Bi (2+, spin 1/2), 0.45 eV for Bi on Mg (+), 1.02 eV for interstitial Ba (2+), 2.21 eV for the Bi vacancy (3+), 3.06 eV for Mg on Bi (4+, spin 1/2), 3.83 eV for Mg on Bi (5+), 0.82 eV for Bi on Ba (+), 3.41 eV for Ba on Bi (4+, spin 1/2), 1.71 eV for the Bi vacancy (2+, spin 1/2), 4.33 eV for Ba on Bi (5+), 2.91 eV for Mg on Bi (3+), 3.04 eV for Ba on Bi (3+), 1.03 eV for interstitial Bi (+, spin 1), 1.05 eV for interstitial Mg (+, spin 1/2), 3.05 eV for Mg on Bi (2+, spin 1/2), 3.31 eV for Ba on Bi (2+, spin 1/2), 2.07 eV for the Bi vacancy (+), 3.26 eV for Mg on Bi (+, spin 1) and 3.99 eV for Ba on Bi (+, spin 1). Where a defect costs more at a greater charge, by these energies it never takes that charge with the Fermi level in the gap. Interstitial Mg (2+) has 4 Bi at 3.00 to 3.20 Å, 1 Ba at 3.47 Å and 1 Mg at 3.49 Å, and one Ba atom has moved 0.8 Å away from it.", "n-type limit: −0.39 eV, counted from the conduction-band bottom into the gap, and so inside the band. Only with the Fermi level there would the Mg vacancy (2−) cost nothing. This is in the growth that favours n-type doping most, with chemical potentials, counted from the elements at 0 K, of −1.15 eV for Ba, 0.00 eV for Mg and −1.41 eV for Bi, in equilibrium with elemental Mg and solid BaMg₂Bi₂ from the Materials Project.", "In that growth, with the Fermi level at the conduction-band bottom, the formation energies, in the order in which the acceptors would pin it, are 0.78 eV for the Mg vacancy (2−), 1.41 eV for the Ba vacancy (2−), 3.04 eV for Mg on Bi (3−), 3.12 eV for interstitial Bi (3−), 2.25 eV for Mg on Bi (2−, spin 1/2), 3.39 eV for Bi on Ba (3−), 2.33 eV for the Bi vacancy (2−, spin 1/2), 2.43 eV for interstitial Bi (2−, spin 1/2), 1.58 eV for the Mg vacancy (−, spin 1/2), 5.44 eV for Ba on Bi (3−), 1.88 eV for interstitial Bi (−), 1.90 eV for the Bi vacancy (−), 1.91 eV for Mg on Bi (−, spin 1), 4.67 eV for Ba on Bi (2−, spin 1/2), 3.23 eV for Bi on Ba (−) and 3.55 eV for Ba on Bi (−, spin 1). Where a defect costs more at a greater charge, by these energies it never takes that charge with the Fermi level in the gap. Around the Mg vacancy (2−), its 4 nearest Bi (at first 2.95 to 3.15 Å away) move about 0.15 Å outwards.", "Bi on Ba (3+), Bi on Ba (2+), Bi on Mg (3+) and Bi on Mg (2+) are left out, since each doesn't hold that charge here, and takes electrons from the valence band or from distant atoms. The Bi vacancy (3−), Bi on Ba (5−), Bi on Ba (2−) and Bi on Ba (4−) are left out, since each doesn't hold that charge here, and gives electrons to the conduction band or to distant atoms. Whether a defect holds a charge was tested only in PBEsol or r²SCAN, so a state that is left out might be held with the Fermi level between r²SCAN's band edge and HSE06's. The p-type limit lies beyond r²SCAN's own band edge, so such a state could pin the Fermi level sooner. A hole or an electron in a wide orbital that is made of a band's own states is taken to move with that band's edge from r²SCAN to HSE06. The formation energies above include that change, which is 0.33 eV for the Bi vacancy (3+), 0.33 eV for Ba on Bi (5+), 0.16 eV for Ba on Bi (4+, spin 1/2), 0.33 eV for Mg on Bi (5+) and 0.16 eV for the Mg vacancy (−, spin 1/2).", "Another form of this crystal is 3 meV per atom lower, so this one may be unstable to a distortion that this supercell can't hold."]}, "run_times": {"this_property": ["Our DFT code, r²SCAN single point, 2 runs (10 atoms): 17 s (24 k-points) and 34 s (144 k-points) on 4 vCPUs (AMD EPYC).", "Our DFT code, r²SCAN single point with band energies (10 atoms, 60 k-points, bands at 102 k-points): 25 s on 16 vCPUs (AMD EPYC).", "Our DFT code, r²SCAN single point with band energies (10 atoms, 60 k-points, bands at 11 k-points): 23 s on 4 vCPUs (AMD EPYC).", "Our DFT code, HSE06 single point with band energies (10 atoms, 48 k-points, bands at 2 k-points): 2.0 min on 32 vCPUs (AMD EPYC).", "Our DFT code, r²SCAN single point with band energies (10 atoms, 48 k-points, bands at 4 k-points): 14 s on 4 vCPUs (Intel Xeon).", "Our DFT code, r²SCAN DFPT Γ-point phonons, permittivity and Born charges with their ground state (10 atoms, 60 k-points, 540-point k-mesh for the density and further k-points of its own for the field's response): 3.2 min on 16 vCPUs (AMD EPYC).", "pydefect, finite-size charge corrections, 165 runs: 2 to 3 s each on 4 vCPUs, summing to 6.5 min.", "Its runs, timed or not, include those on the perfect crystal, and any on an element, but not those behind its hull of competing phases."]}}